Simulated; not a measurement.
{"material": "amorphous Ta₂Zr₂O₉ on Ge", "family": "amorphous insulators on silicon, germanium and other cubic channels", "design": {"channel": "Ge", "host": "Ta", "guest": "Zr", "share": 0.5, "nitrogen": 0}, "what": "one periodic stack of amorphous Ta₂Zr₂O₉ and Ge(001), with two interfaces", "formula": "Ta18Zr18Ge88O97", "method": "A stack is periodic, with two abrupt interfaces on Ge(001), and has no native oxide, interlayer, hydrogen or fixed charge. The insulator has just enough extra anions to take the electrons of the faces' cut bonds. The insulator was melted and quenched between the faces by the learned potential PET-MAD, with every mass set to 25 u, under restraints that keep the channel whole, its back bonds free of anions, the anions apart and the film unpolarised. Then r²SCAN relaxed it for up to about eight steps at one k-point, with the channel's inner planes held, and lined up the two sides by the potentials at their atoms. The insulator's edges are medians over 6 cells of the glass alone, which PET-MAD quenched and r²SCAN relaxed. They are from PBE0 with 1/ε∞ of exact exchange, in one snapshot of PET-MAD's zero-point and 300 K vibrations. The channel's edges are HSE06's at r²SCAN's lattice, with the valence edge raised as spin–orbit coupling raises r²SCAN's. The code is our DFT code, but for the channel's lattice and spin–orbit shift and the glass's ε∞, which are VASP's.", "check_against_measurements": {"summary": "This method failed its check, against internal photoemission from one group on 12 channels and photoemission from seven groups on silicon. Between channels, a change in the insulator's conduction edge over the channel's valence edge was 0.68 eV off (root mean square), where 0.5 was allowed and predicting no change gives 0.70. A change of insulator was 0.69 eV off for electrons, against 0.64, and 0.87 for holes, against 0.92. Without silica, both were about twice as far off as predicting no change. Against internal photoemission, the conduction edges of insulators other than silica lay 0.5 eV too low on silicon, on average, and 0.5 eV too high on germanium. Barriers for holes were 0.7 eV too high on average, and Al₂O₃'s and HfO₂'s on silicon 0.9 to 2.3 eV too high. Nine of the alloy channels weren't compared, SiGe among them. The channel's gap, which the barrier for electrons subtracts, is unchecked, as are the density, the permittivity and the bonds.", "properties": {}}, "caveats": ["The potential feels no long-range field, and it sets where the ions near the interface end up, and so the interface's dipole. Melting eight pairs again in r²SCAN moved their mean barriers by up to 0.7 eV, and the standard errors leave that out.", "A stack has a gap if r²SCAN gives it over 0.3 eV at its one k-point. The others are averaged in, and the mean is unsound if they are the majority.", "By our own rule, a cell is partly crystallised if its cations' strongest Bragg peak is over half a perfect crystal's. Glassy ones have 0.15 to 0.4 of it, and some lie between.", "The hybrid's gaps of these glasses can miss those of real films by about 2 eV either way. Silica's is 9.9 eV against a measured 8.9 (Afanas'ev and Stesmans, 2000)."], "this_stack": {"electron_barrier_ev": 1.364, "hole_barrier_ev": 3.569, "r2scan_gap_at_one_k_point_ev": 0.828}, "mean_of_all_stacks": {"electron_barrier_ev": 1.91, "hole_barrier_ev": 3.024, "percent_with_a_gap": 100.0}, "partly_crystallised": false, "strongest_bragg_peak_of_the_cations": 0.234, "mean_atom_of_the_channel_faces": {"bonds_to_insulator_anions": 2.125, "bonds_to_insulator_cations": 0.0, "bonds_along_the_face": 0.0, "share_with_under_four_bonds": 0.0}, "largest_force_left_ev_angstrom": 0.314, "quench_ps": 13.8, "structure_from_learned_potential": {"lattice_angstrom": [[11.361, 0.0, 0.0], [0.0, 11.361, 0.0], [0.0, 0.0, 31.094]], "sites_fractional": [["Ge", 0.9706, 0.9663, 0.4609], ["Ge", 0.2514, 0.2817, 0.4511], ["Ge", 0.9913, 0.4867, 0.4417], ["Ge", 0.2816, 0.7538, 0.4632], ["Ge", 0.4726, 0.9874, 0.4624], ["Ge", 0.7996, 0.2623, 0.4646], ["Ge", 0.4728, 0.4799, 0.4611], ["Ge", 0.7586, 0.7657, 0.4501], ["Ge", 0.1279, 0.377, 0.3984], ["Ge", 0.3654, 0.1247, 0.4151], ["Ge", 0.127, 0.8647, 0.4187], ["Ge", 0.3819, 0.6237, 0.4112], ["Ge", 0.6312, 0.3675, 0.4211], ["Ge", 0.8807, 0.1178, 0.4124], ["Ge", 0.6177, 0.8882, 0.4124], ["Ge", 0.8683, 0.6286, 0.406], ["Ge", 0.9972, 0.2427, 0.3634], ["Ge", 0.2448, 0.9967, 0.3689], ["Ge", 0.0047, 0.7514, 0.3663], ["Ge", 0.2569, 0.509, 0.3625], ["Ge", 0.5016, 0.247, 0.3703], ["Ge", 0.7483, 0.0036, 0.3662], ["Ge", 0.5032, 0.7535, 0.3665], ["Ge", 0.7419, 0.4939, 0.3671], ["Ge", 0.125, 0.125, 0.3197], ["Ge", 0.375, 0.375, 0.3197], ["Ge", 0.125, 0.625, 0.3197], ["Ge", 0.375, 0.875, 0.3197], ["Ge", 0.625, 0.125, 0.3197], ["Ge", 0.875, 0.375, 0.3197], ["Ge", 0.625, 0.625, 0.3197], ["Ge", 0.875, 0.875, 0.3197], ["Ge", 0.0, 0.0, 0.274], ["Ge", 0.25, 0.25, 0.274], ["Ge", 0.0, 0.5, 0.274], ["Ge", 0.25, 0.75, 0.274], ["Ge", 0.5, 0.0, 0.274], ["Ge", 0.75, 0.25, 0.274], ["Ge", 0.5, 0.5, 0.274], ["Ge", 0.75, 0.75, 0.274], ["Ge", 0.125, 0.375, 0.2284], ["Ge", 0.375, 0.125, 0.2284], ["Ge", 0.125, 0.875, 0.2284], ["Ge", 0.375, 0.625, 0.2284], ["Ge", 0.625, 0.375, 0.2284], ["Ge", 0.875, 0.125, 0.2284], ["Ge", 0.625, 0.875, 0.2284], ["Ge", 0.875, 0.625, 0.2284], ["Ge", 0.0, 0.25, 0.1827], ["Ge", 0.25, 0.0, 0.1827], ["Ge", 0.0, 0.75, 0.1827], ["Ge", 0.25, 0.5, 0.1827], ["Ge", 0.5, 0.25, 0.1827], ["Ge", 0.75, 0.0, 0.1827], ["Ge", 0.5, 0.75, 0.1827], ["Ge", 0.75, 0.5, 0.1827], ["Ge", 0.125, 0.125, 0.137], ["Ge", 0.375, 0.375, 0.137], ["Ge", 0.125, 0.625, 0.137], ["Ge", 0.375, 0.875, 0.137], ["Ge", 0.625, 0.125, 0.137], ["Ge", 0.875, 0.375, 0.137], ["Ge", 0.625, 0.625, 0.137], ["Ge", 0.875, 0.875, 0.137], ["Ge", 0.9937, 0.0049, 0.0877], ["Ge", 0.2447, 0.2546, 0.0901], ["Ge", 0.0005, 0.4998, 0.0894], ["Ge", 0.2468, 0.7495, 0.091], ["Ge", 0.5034, 0.9987, 0.0938], ["Ge", 0.7498, 0.2515, 0.0902], ["Ge", 0.5049, 0.4993, 0.0906], ["Ge", 0.7444, 0.7549, 0.0887], ["Ge", 0.1345, 0.3888, 0.0399], ["Ge", 0.3838, 0.1298, 0.0515], ["Ge", 0.1255, 0.8808, 0.0449], ["Ge", 0.3731, 0.6207, 0.046], ["Ge", 0.6446, 0.3886, 0.0437], ["Ge", 0.8642, 0.1307, 0.0385], ["Ge", 0.6358, 0.9023, 0.0434], ["Ge", 0.8716, 0.6247, 0.044], ["Ge", 0.9669, 0.2932, 0.9965], ["Ge", 0.2708, 0.0014, 0.0046], ["Ge", 0.0167, 0.7366, 0.0016], ["Ge", 0.3278, 0.4442, 0.9875], ["Ge", 0.5241, 0.2412, 0.0076], ["Ge", 0.7327, 0.0577, 0.9746], ["Ge", 0.4671, 0.7961, 0.0112], ["Ge", 0.7645, 0.508, 0.9834], ["O", 0.5729, 0.8012, 0.6478], ["Ta", 0.4022, 0.4446, 0.6561], ["O", 0.2234, 0.3665, 0.9479], ["O", 0.7752, 0.8207, 0.7493], ["O", 0.2794, 0.4977, 0.867], ["O", 0.2195, 0.5586, 0.7953], ["O", 0.3193, 0.1782, 0.5607], ["Ta", 0.6553, 0.1533, 0.6425], ["Zr", 0.9189, 0.117, 0.5563], ["O", 0.3716, 0.7011, 0.8858], ["Ta", 0.7916, 0.7801, 0.9257], ["Ta", 0.1679, 0.3281, 0.711], ["O", 0.3468, 0.7437, 0.7923], ["O", 0.7809, 0.8682, 0.6706], ["O", 0.5168, 0.0563, 0.5104], ["Zr", 0.4624, 0.0813, 0.5708], ["Zr", 0.6346, 0.5263, 0.81], ["O", 0.4134, 0.4699, 0.5984], ["O", 0.988, 0.6976, 0.7215], ["O", 0.8346, 0.6049, 0.9342], ["Zr", 0.0073, 0.5368, 0.7529], ["O", 0.326, 0.3056, 0.8074], ["Ta", 0.6558, 0.7824, 0.7025], ["O", 0.257, 0.343, 0.6509], ["O", 0.1904, 0.9223, 0.8206], ["O", 0.7587, 0.2537, 0.6842], ["Ta", 0.4583, 0.3503, 0.7663], ["O", 0.7068, 0.5615, 0.5701], ["O", 0.6918, 0.9056, 0.8389], ["O", 0.7885, 0.5846, 0.8373], ["O", 0.868, 0.3936, 0.9686], ["O", 0.1874, 0.1717, 0.7137], ["O", 0.5731, 0.1323, 0.8696], ["O", 0.8609, 0.8599, 0.4768], ["O", 0.9341, 0.4729, 0.56], ["O", 0.4609, 0.6825, 0.5746], ["Ta", 0.3649, 0.613, 0.8345], ["O", 0.8631, 0.9568, 0.5803], ["Zr", 0.3074, 0.5966, 0.7394], ["O", 0.0751, 0.504, 0.8942], ["O", 0.8754, 0.3388, 0.8772], ["O", 0.1057, 0.2604, 0.8706], ["Ta", 0.1922, 0.2232, 0.9243], ["Ta", 0.9213, 0.1822, 0.6705], ["O", 0.4209, 0.0676, 0.8058], ["O", 0.3849, 0.8647, 0.4793], ["Ta", 0.5258, 0.6187, 0.922], ["O", 0.676, 0.6744, 0.4856], ["O", 0.3888, 0.6004, 0.6776], ["O", 0.6198, 0.4158, 0.7568], ["Ta", 0.8729, 0.563, 0.6038], ["O", 0.9178, 0.8092, 0.9655], ["O", 0.048, 0.2386, 0.5698], ["O", 0.4809, 0.5477, 0.5136], ["O", 0.0221, 0.2269, 0.946], ["O", 0.5862, 0.0702, 0.6864], ["O", 0.0152, 0.606, 0.6315], ["O", 0.949, 0.8383, 0.7989], ["Zr", 0.9038, 0.5064, 0.8814], ["Zr", 0.5026, 0.0369, 0.7425], ["O", 0.1446, 0.2669, 0.4905], ["O", 0.5379, 0.2179, 0.6098], ["Zr", 0.0679, 0.3935, 0.5276], ["O", 0.3601, 0.3774, 0.4736], ["O", 0.127, 0.7517, 0.884], ["O", 0.9142, 0.0606, 0.7085], ["O", 0.4077, 0.9249, 0.5869], ["Ta", 0.429, 0.1933, 0.8423], ["O", 0.2161, 0.7433, 0.7273], ["O", 0.5985, 0.1388, 0.9727], ["O", 0.6303, 0.5105, 0.9477], ["Ta", 0.9267, 0.1789, 0.892], ["O", 0.2854, 0.086, 0.6384], ["O", 0.3665, 0.5536, 0.9462], ["O", 0.0183, 0.0362, 0.8847], ["O", 0.6531, 0.808, 0.5594], ["Ta", 0.6073, 0.6553, 0.5412], ["O", 0.517, 0.5486, 0.8599], ["Zr", 0.2056, 0.2116, 0.6056], ["O", 0.5477, 0.3948, 0.6733], ["Ta", 0.748, 0.8696, 0.6061], ["Ta", 0.2462, 0.8746, 0.7671], ["O", 0.5388, 0.3147, 0.8213], ["Zr", 0.0449, 0.8812, 0.8542], ["Zr", 0.1185, 0.7089, 0.6669], ["O", 0.5298, 0.7302, 0.9653], ["O", 0.2199, 0.0931, 0.961], ["O", 0.0805, 0.5291, 0.4846], ["O", 0.8314, 0.7263, 0.6041], ["O", 0.4446, 0.533, 0.783], ["O", 0.3283, 0.19, 0.8899], ["O", 0.0051, 0.0329, 0.5099], ["O", 0.6337, 0.6829, 0.79], ["O", 0.0359, 0.8665, 0.6669], ["O", 0.1061, 0.3688, 0.7664], ["Zr", 0.1995, 0.6209, 0.9163], ["O", 0.5393, 0.861, 0.7336], ["O", 0.2538, 0.664, 0.6064], ["Zr", 0.9362, 0.8733, 0.7243], ["O", 0.6509, 0.0831, 0.7773], ["O", 0.3292, 0.9769, 0.7312], ["O", 0.8384, 0.1279, 0.8405], ["O", 0.0156, 0.3183, 0.6835], ["O", 0.4328, 0.3317, 0.9744], ["O", 0.8103, 0.133, 0.9294], ["Zr", 0.4031, 0.7907, 0.624], ["Zr", 0.1469, 0.4142, 0.8333], ["O", 0.8275, 0.1596, 0.6185], ["O", 0.2674, 0.6761, 0.5127], ["O", 0.6689, 0.6195, 0.7007], ["O", 0.6432, 0.0183, 0.6054], ["O", 0.8052, 0.4653, 0.6439], ["O", 0.4654, 0.2152, 0.7359], ["O", 0.8772, 0.799, 0.8756], ["O", 0.8074, 0.1967, 0.5166], ["O", 0.7192, 0.9242, 0.9428], ["O", 0.3329, 0.4085, 0.7242], ["O", 0.363, 0.8889, 0.9832], ["O", 0.1059, 0.9366, 0.7405], ["O", 0.1497, 0.5325, 0.7071], ["O", 0.6525, 0.7144, 0.898], ["Ta", 0.6884, 0.0668, 0.8338], ["O", 0.9104, 0.3745, 0.4728], ["Zr", 0.7787, 0.7684, 0.8142], ["O", 0.2563, 0.845, 0.6564], ["Zr", 0.1761, 0.0009, 0.6774], ["Zr", 0.7175, 0.4425, 0.6989], ["O", 0.8573, 0.4726, 0.738], ["O", 0.0581, 0.1114, 0.6401], ["Ta", 0.3162, 0.5802, 0.56], ["O", 0.2105, 0.4505, 0.5585], ["O", 0.9983, 0.5103, 0.8186], ["O", 0.1225, 0.6535, 0.9721]]}, "structure_after_r2scan": {"lattice_angstrom": [[11.361, 0.0, 0.0], [0.0, 11.361, 0.0], [0.0, 0.0, 31.094]], "sites_fractional": [["Ge", 0.9755, 0.9656, 0.4573], ["Ge", 0.2548, 0.2805, 0.4508], ["Ge", 0.9927, 0.4882, 0.444], ["Ge", 0.2877, 0.7514, 0.4605], ["Ge", 0.4757, 0.9818, 0.4596], ["Ge", 0.8044, 0.2613, 0.4637], ["Ge", 0.4774, 0.4759, 0.4591], ["Ge", 0.7642, 0.769, 0.4482], ["Ge", 0.1292, 0.3792, 0.4003], ["Ge", 0.3675, 0.1231, 0.4148], ["Ge", 0.1307, 0.8612, 0.4179], ["Ge", 0.3866, 0.621, 0.4101], ["Ge", 0.6355, 0.3652, 0.4213], ["Ge", 0.884, 0.1186, 0.4114], ["Ge", 0.6208, 0.8865, 0.4109], ["Ge", 0.8715, 0.6271, 0.4063], ["Ge", 0.0, 0.2458, 0.363], ["Ge", 0.2458, 0.9963, 0.368], ["Ge", 0.0058, 0.7506, 0.3655], ["Ge", 0.257, 0.5087, 0.362], ["Ge", 0.5027, 0.2472, 0.3697], ["Ge", 0.7498, 0.0049, 0.3651], ["Ge", 0.5044, 0.7529, 0.365], ["Ge", 0.7433, 0.4935, 0.3667], ["Ge", 0.125, 0.125, 0.3197], ["Ge", 0.375, 0.375, 0.3197], ["Ge", 0.125, 0.625, 0.3197], ["Ge", 0.375, 0.875, 0.3197], ["Ge", 0.625, 0.125, 0.3197], ["Ge", 0.875, 0.375, 0.3197], ["Ge", 0.625, 0.625, 0.3197], ["Ge", 0.875, 0.875, 0.3197], ["Ge", 0.0, 0.0, 0.274], ["Ge", 0.25, 0.25, 0.274], ["Ge", 0.0, 0.5, 0.274], ["Ge", 0.25, 0.75, 0.274], ["Ge", 0.5, 0.0, 0.274], ["Ge", 0.75, 0.25, 0.274], ["Ge", 0.5, 0.5, 0.274], ["Ge", 0.75, 0.75, 0.274], ["Ge", 0.125, 0.375, 0.2284], ["Ge", 0.375, 0.125, 0.2284], ["Ge", 0.125, 0.875, 0.2284], ["Ge", 0.375, 0.625, 0.2284], ["Ge", 0.625, 0.375, 0.2284], ["Ge", 0.875, 0.125, 0.2284], ["Ge", 0.625, 0.875, 0.2284], ["Ge", 0.875, 0.625, 0.2284], ["Ge", 0.0, 0.25, 0.1827], ["Ge", 0.25, 0.0, 0.1827], ["Ge", 0.0, 0.75, 0.1827], ["Ge", 0.25, 0.5, 0.1827], ["Ge", 0.5, 0.25, 0.1827], ["Ge", 0.75, 0.0, 0.1827], ["Ge", 0.5, 0.75, 0.1827], ["Ge", 0.75, 0.5, 0.1827], ["Ge", 0.125, 0.125, 0.137], ["Ge", 0.375, 0.375, 0.137], ["Ge", 0.125, 0.625, 0.137], ["Ge", 0.375, 0.875, 0.137], ["Ge", 0.625, 0.125, 0.137], ["Ge", 0.875, 0.375, 0.137], ["Ge", 0.625, 0.625, 0.137], ["Ge", 0.875, 0.875, 0.137], ["Ge", 0.9942, 0.0032, 0.0892], ["Ge", 0.2419, 0.2561, 0.0905], ["Ge", 0.0008, 0.5013, 0.0884], ["Ge", 0.2485, 0.7463, 0.0911], ["Ge", 0.502, 0.9996, 0.0935], ["Ge", 0.7545, 0.2466, 0.0921], ["Ge", 0.4977, 0.505, 0.0921], ["Ge", 0.7438, 0.7574, 0.0888], ["Ge", 0.1353, 0.3872, 0.0378], ["Ge", 0.374, 0.1263, 0.0513], ["Ge", 0.1225, 0.8761, 0.0466], ["Ge", 0.3697, 0.6184, 0.0434], ["Ge", 0.6285, 0.3758, 0.0512], ["Ge", 0.8659, 0.126, 0.0392], ["Ge", 0.634, 0.9033, 0.0423], ["Ge", 0.8676, 0.6256, 0.0427], ["Ge", 0.9646, 0.2908, 0.0006], ["Ge", 0.2624, 0.9955, 0.0053], ["Ge", 0.0147, 0.7379, 0.0015], ["Ge", 0.3219, 0.443, 0.9858], ["Ge", 0.5147, 0.2384, 0.0101], ["Ge", 0.7258, 0.057, 0.979], ["Ge", 0.4646, 0.7956, 0.0129], ["Ge", 0.7425, 0.4857, 0.9977], ["O", 0.557, 0.7637, 0.6546], ["Ta", 0.4071, 0.4466, 0.6565], ["O", 0.237, 0.3384, 0.9447], ["O", 0.789, 0.8291, 0.747], ["O", 0.2913, 0.5051, 0.8675], ["O", 0.2324, 0.5672, 0.7968], ["O", 0.3361, 0.1733, 0.5608], ["Ta", 0.6771, 0.1575, 0.6355], ["Zr", 0.933, 0.1179, 0.552], ["O", 0.3853, 0.7037, 0.887], ["Ta", 0.8032, 0.7913, 0.9253], ["Ta", 0.18, 0.331, 0.7134], ["O", 0.3605, 0.7528, 0.7951], ["O", 0.7731, 0.8483, 0.6624], ["O", 0.5262, 0.0475, 0.5078], ["Zr", 0.4805, 0.0758, 0.568], ["Zr", 0.6452, 0.5673, 0.7993], ["O", 0.425, 0.4689, 0.5992], ["O", 0.0006, 0.707, 0.7283], ["O", 0.8581, 0.6278, 0.9268], ["Zr", 0.0116, 0.5398, 0.7536], ["O", 0.3319, 0.304, 0.8103], ["Ta", 0.6602, 0.7751, 0.7026], ["O", 0.2652, 0.3433, 0.6522], ["O", 0.1956, 0.9247, 0.8227], ["O", 0.7705, 0.2627, 0.6799], ["Ta", 0.468, 0.3456, 0.7699], ["O", 0.7215, 0.5615, 0.5684], ["O", 0.7031, 0.9429, 0.8397], ["O", 0.7983, 0.6157, 0.8294], ["O", 0.8535, 0.3864, 0.9789], ["O", 0.2016, 0.1766, 0.7172], ["O", 0.5253, 0.0877, 0.8672], ["O", 0.8637, 0.8643, 0.4757], ["O", 0.9474, 0.4546, 0.5699], ["O", 0.47, 0.6809, 0.5713], ["Ta", 0.3798, 0.6177, 0.8352], ["O", 0.8899, 0.9604, 0.5784], ["Zr", 0.3143, 0.6046, 0.7409], ["O", 0.0834, 0.5205, 0.893], ["O", 0.8676, 0.3654, 0.8853], ["O", 0.0935, 0.2802, 0.8701], ["Ta", 0.1727, 0.2073, 0.9221], ["Ta", 0.9382, 0.1844, 0.6704], ["O", 0.3842, 0.0329, 0.7945], ["O", 0.387, 0.8627, 0.4788], ["Ta", 0.5367, 0.6239, 0.9226], ["O", 0.6818, 0.6798, 0.4848], ["O", 0.3813, 0.6009, 0.6765], ["O", 0.6283, 0.4041, 0.7631], ["Ta", 0.8819, 0.5673, 0.6048], ["O", 0.9264, 0.824, 0.966], ["O", 0.0639, 0.231, 0.5697], ["O", 0.4929, 0.54, 0.5124], ["O", 0.0127, 0.2355, 0.9475], ["O", 0.5988, 0.08, 0.6792], ["O", 0.0167, 0.6124, 0.6371], ["O", 0.9563, 0.8741, 0.8006], ["Zr", 0.9103, 0.5305, 0.8774], ["Zr", 0.5076, 0.0423, 0.7313], ["O", 0.1496, 0.2682, 0.4914], ["O", 0.5623, 0.2213, 0.6023], ["Zr", 0.0768, 0.3925, 0.5289], ["O", 0.3621, 0.3786, 0.4733], ["O", 0.1294, 0.773, 0.8877], ["O", 0.9176, 0.0664, 0.7099], ["O", 0.4262, 0.925, 0.5902], ["Ta", 0.3962, 0.1528, 0.8362], ["O", 0.234, 0.7582, 0.73], ["O", 0.5944, 0.1428, 0.9749], ["O", 0.6395, 0.5205, 0.9527], ["Ta", 0.9059, 0.2009, 0.8937], ["O", 0.298, 0.0897, 0.6394], ["O", 0.3632, 0.5534, 0.946], ["O", 0.0162, 0.0661, 0.8852], ["O", 0.6621, 0.8043, 0.5605], ["Ta", 0.6174, 0.6518, 0.5397], ["O", 0.5371, 0.5585, 0.8566], ["Zr", 0.2218, 0.2117, 0.6047], ["O", 0.5531, 0.4011, 0.6761], ["Ta", 0.7734, 0.8673, 0.6003], ["Ta", 0.2722, 0.8931, 0.7707], ["O", 0.5378, 0.2505, 0.8178], ["Zr", 0.0503, 0.9051, 0.8575], ["Zr", 0.1221, 0.7136, 0.6721], ["O", 0.5236, 0.7324, 0.9651], ["O", 0.2069, 0.0816, 0.9609], ["O", 0.0748, 0.5314, 0.489], ["O", 0.8641, 0.7299, 0.5911], ["O", 0.4561, 0.5357, 0.782], ["O", 0.2885, 0.1491, 0.8805], ["O", 0.0156, 0.0364, 0.5052], ["O", 0.6243, 0.7311, 0.7962], ["O", 0.0426, 0.8744, 0.6734], ["O", 0.1165, 0.3754, 0.7681], ["Zr", 0.2049, 0.636, 0.9166], ["O", 0.556, 0.8703, 0.7315], ["O", 0.2655, 0.6587, 0.6004], ["Zr", 0.9567, 0.888, 0.7318], ["O", 0.6412, 0.0807, 0.7728], ["O", 0.3432, 0.9714, 0.7196], ["O", 0.808, 0.169, 0.8435], ["O", 0.0251, 0.323, 0.6861], ["O", 0.4433, 0.3471, 0.9783], ["O", 0.8021, 0.1424, 0.9329], ["Zr", 0.4033, 0.7802, 0.6221], ["Zr", 0.1559, 0.4221, 0.8354], ["O", 0.8494, 0.1624, 0.6167], ["O", 0.2757, 0.6662, 0.509], ["O", 0.665, 0.6139, 0.7201], ["O", 0.6668, 0.0175, 0.6011], ["O", 0.7939, 0.5049, 0.6496], ["O", 0.465, 0.2204, 0.7342], ["O", 0.8808, 0.8273, 0.8745], ["O", 0.8117, 0.1967, 0.5162], ["O", 0.7218, 0.9286, 0.9456], ["O", 0.3406, 0.4113, 0.7271], ["O", 0.3582, 0.8853, 0.9847], ["O", 0.1297, 0.9532, 0.7441], ["O", 0.1569, 0.5431, 0.7096], ["O", 0.6596, 0.7219, 0.9006], ["Ta", 0.6625, 0.0981, 0.8307], ["O", 0.9112, 0.3755, 0.4744], ["Zr", 0.7816, 0.8041, 0.8138], ["O", 0.2526, 0.8382, 0.652], ["Zr", 0.1936, 0.9983, 0.6784], ["Zr", 0.7225, 0.4353, 0.7018], ["O", 0.8611, 0.4719, 0.7402], ["O", 0.0737, 0.1159, 0.6435], ["Ta", 0.33, 0.5731, 0.5557], ["O", 0.2241, 0.4419, 0.5581], ["O", 0.0071, 0.5177, 0.8181], ["O", 0.1251, 0.6589, 0.9724]]}, "definitions": "The barrier for holes is the channel's valence edge less the insulator's, and that for electrons is the insulator's conduction edge less the channel's. By our own rule, the glass's valence edge passes over one filled level for every 20 anions, which in oxides usually puts it 0.2 to 0.7 eV under the highest, and with nitrogen can put it further. Its conduction edge passes over up to as many empty levels that are spread over fewer than ten atoms.", "run_times": ["r²SCAN and HSE06 on the channel's crystal in our DFT code (8 atoms): 44 s on 16 vCPUs (Intel Xeon).", "melt, quench and vibrations of the glass with PET-MAD, 6 runs (104 atoms): 978 to 2,252 s each on 4 vCPUs (AMD EPYC, Intel Xeon).", "r²SCAN relaxation of the glass in our DFT code, 6 runs (104 atoms): 138 to 628 s each on 16 vCPUs (AMD EPYC, Intel Xeon).", "levels of the glass in our DFT code, once with HSE06 and twice with dielectric-dependent PBE0, 6 runs (104 atoms): 210 to 450 s each on 16 vCPUs (AMD EPYC).", "melt and quench of the insulator on the channel with PET-MAD, 10 runs (221 atoms): 665 to 1,558 s each on 16 vCPUs (AMD EPYC, Intel Xeon).", "r²SCAN relaxation of the stack in our DFT code, 10 runs (221 atoms): 251 to 601 s each on 16 vCPUs (AMD EPYC, Intel Xeon)."]}